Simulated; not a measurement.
{"formula": "Na4P2O7", "space_group": "P2_12_12_1", "property": "band gap under pressure", "method": {"name": "r²SCAN, from cells of slightly less and more volume with the shape and atoms relaxed, at 0 K", "program": "dft", "known_error": "In our tests of r²SCAN on nine mostly stiff crystals without moments, the gap's dE/d ln V was on average 1.0 eV from the measured one and its dE/dP 7 meV per GPa, though a soft crystal's error per GPa can be many times that."}, "notes": ["The remaining notes are on the crystal's structure and ground state.", "The gap in r²SCAN is typically 20 to 30% too narrow, by our tests."], "structure": {"cell": {"a": 5.37, "b": 9.304, "c": 13.445}, "sites": [["Na", "4a", 0.2094, 0.1677, 0.0819], ["Na", "4a", 0.2333, 0.5092, 0.9857], ["Na", "4a", 0.2451, 0.8804, 0.9039], ["Na", "4a", 0.2475, 0.5278, 0.7325], ["P", "4a", 0.2253, 0.8148, 0.1382], ["P", "4a", 0.2403, 0.1929, 0.8567], ["O", "4a", 0.0156, 0.1549, 0.9205], ["O", "4a", 0.0323, 0.8954, 0.3849], ["O", "4a", 0.0561, 0.3209, 0.351], ["O", "4a", 0.1545, 0.1376, 0.7463], ["O", "4a", 0.1717, 0.0717, 0.5683], ["O", "4a", 0.1758, 0.3352, 0.6169], ["O", "4a", 0.2044, 0.6476, 0.3515]], "relaxed_in": "r²SCAN", "starting_structure": "a measured one from the Crystallography Open Database"}, "values": {"gap_slope_with_pressure_meV_per_GPa": 76.2, "gap_slope_with_log_volume_eV": -3.78, "least_direct_gap_slope_with_log_volume_eV": -3.57, "hydrostatic_bulk_modulus_GPa": 49.6}, "ground_state": {"method": "r²SCAN", "program": "dft", "energy_above_hull_meV_per_atom": 0, "band_gap_eV": 5.2, "magnetic_order": "none"}, "notes_on_the_results": {"notes": ["With 2% less and more volume (steps of 0.02 in ln V), and the shape and atoms relaxed, the pressure changes by +1.04 and −0.94 GPa, which is a bulk modulus of 49.6 GPa. Each 1% of volume changes a by 0.43%, b by 0.24% and c by 0.33%.", "The r²SCAN gap changes by +76 meV when squeezed and by −75 meV when stretched, so dE/d ln V is −3.78 eV and dE/dP is 76.2 meV per GPa.", "The least direct gap changes by +70 meV when squeezed and by −73 meV when stretched, so its dE/d ln V is −3.57 eV and its dE/dP is 72.0 meV per GPa."]}, "run_times": {"this_property": ["r²SCAN relaxation in a fixed cell, 6 runs (52 atoms, 60 k-points): from 30 s (2 steps) to 88 s (4 steps) on 16 vCPUs, summing to 5.7 min.", "r²SCAN single point with band energies, 3 runs (52 atoms, 16 k-points): from 20 s (bands at 28 k-points) to 22 s (bands at 31 k-points) on 16 vCPUs (AMD EPYC), summing to 64 s.", "Together these used 1.8 vCPU-hours."]}}